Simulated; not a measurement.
{"formula": "Co2Ta4Se13", "space_group": "C2/m", "property": "electric field gradients and quadrupole couplings", "method": {"name": "r²SCAN+rVV10", "program": "dft", "known_error": "In our tests on 74 crystals, 83 quadrupole couplings of various elements lay typically 10% from the measured ones, and within 25% four times in five, though small ones can be far off."}, "notes": ["The gradients are for atoms at rest. Vzz is the tensor's principal value of largest size. A coupling is the size of eQVzz/h, for the isotope's tabulated quadrupole moment Q (Stone, IAEA, INDC(NDS)-0833, 2021). A site's number counts its element's sites in the structure's order.", "Spin–orbit coupling is left out, which can move the gradients at and beside Ta. In our tests it moved some heavy elements' by next to nothing, and Bi's in Bi₂Se₃ by over half."], "caution": "Some of these results are doubtful; see the notes after them.", "structure": {"cell": {"a": 13.161, "b": 3.399, "c": 19.562, "beta": 108.05}, "sites": [["Co", "4i", 0.2328, 0, 0.2859], ["Ta", "4i", 0.2556, 0, 0.5908], ["Ta", "4i", 0.3683, 0, 0.8402], ["Se", "2a", 0, 0, 0], ["Se", "4i", 0.0266, 0, 0.8727], ["Se", "4i", 0.1295, 0, 0.4534], ["Se", "4i", 0.1799, 0, 0.7584], ["Se", "4i", 0.2012, 0, 0.0832], ["Se", "4i", 0.3782, 0, 0.3932], ["Se", "4i", 0.3962, 0, 0.7133]], "relaxed_in": "r²SCAN+rVV10", "starting_structure": "a calculated one from the Open Quantum Materials Database"}, "values": {"sites": {"Co": {"Vzz_1e21_V_per_m2": -5.6, "asymmetry": 0.32, "Vzz_axis": "at 19° to its shortest bond (to Se)", "isotope": "59Co", "quadrupole_coupling_size_MHz": 56.8, "highest_NQR_line_MHz": 12.0}, "Ta1": {"Vzz_1e21_V_per_m2": -15.4, "asymmetry": 0.86, "isotope": "181Ta", "quadrupole_coupling_size_MHz": 1177, "highest_NQR_line_MHz": 232}, "Ta2": {"Vzz_1e21_V_per_m2": 21.1, "asymmetry": 0.93, "isotope": "181Ta", "quadrupole_coupling_size_MHz": 1614, "highest_NQR_line_MHz": 314}, "Se1": {"Vzz_1e21_V_per_m2": -53.0, "asymmetry": 0.25}, "Se2": {"Vzz_1e21_V_per_m2": 16.0, "asymmetry": 0.14}, "Se3": {"Vzz_1e21_V_per_m2": -5.77, "asymmetry": 0.46}, "Se4": {"Vzz_1e21_V_per_m2": -18.2, "asymmetry": 0.31}, "Se5": {"Vzz_1e21_V_per_m2": 15.7, "asymmetry": 0.52}, "Se6": {"Vzz_1e21_V_per_m2": 15.6, "asymmetry": 0.49}, "Se7": {"Vzz_1e21_V_per_m2": 8.31, "asymmetry": 0.76}}}, "ground_state": {"method": "r²SCAN+rVV10", "program": "dft", "energy_above_hull_meV_per_atom": 50, "magnetic_order": "none"}, "notes_on_the_results": {"notes": ["By Löwdin's projections, Co's d orbitals hold 7.89 electrons, and dxy + dx²−y² − (dxz + dyz)/2 − dz² is −0.21, with z along the axis of Vzz. These counts move charge from anions to cations, so they compare only between sites with like neighbours, and to about 0.03 electron. A positive imbalance makes Vzz more positive, but uneven p orbitals, which aren't counted, often outweigh it.", "At Ta1, Ta2, Se1, Se2, Se3, Se4, Se5, Se6 and Se7, a coarser mesh of k-points may change the gradient by up to a quarter, or by 0.04 × 10²¹ V/m² where it is small.", "Where the asymmetry is near 1, Vzz's sign and axis say little.", "The remaining notes are on the crystal's structure and ground state.", "The ground state's bands, in r²SCAN+rVV10, touch or overlap only slightly, and that functional can close a real gap."]}, "run_times": {"this_property": ["r²SCAN+rVV10 single point with electric field gradients, 2 runs (19 atoms): 37 s (216 k-points) and 62 s (480 k-points) on 16 vCPUs (Intel Xeon).", "r²SCAN+rVV10 single point (19 atoms, 216 k-points): 48 s on 16 vCPUs (Intel Xeon).", "Together these used 39 vCPU-minutes."]}}